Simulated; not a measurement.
{"formula": "Th3Tl5", "space_group": "Cmcm", "property": "surface energy and work function", "of": {"face": "(0 0 1)", "terminations": ["ThTl3, with Tl at 2.15 Å beneath it as cut", "Tl, with 2 Th at 0.47 Å beneath it as cut"]}, "method": {"name": "r²SCAN on a slab", "program": "dft", "known_error": "In our r²SCAN tests, work functions were 0.2 eV too low on average and up to 0.7 (37 faces of 16 crystals), and five elements' mean surface energies within 21% of measurement; compounds' are untested."}, "notes": ["The surface stress is rough: in our test on one face of a metal, it went from 0.8 to 1.9 N/m with the mesh and the thickness.", "The cut breaks 18.4 Th–Tl (3.15 to 3.54 Å) and 6.9 Tl–Tl (3.10 to 3.27 Å) bonds per nm², for the two new faces together.", "The slab's two sides differ, so its energy and stress are their means, and any pair of numbers is in the order of the terminations.", "The slab is bare and stoichiometric. A learned potential (PET-OMat) chose its cut and starting positions, from which r²SCAN relaxed it, with its middle held. A reconstruction may have been missed, and no other thickness was tried.", "The values leave out spin–orbit coupling."], "values": {"mean_surface_energy_J_per_m2": 1.02, "work_function_eV": [3.84, 3.69], "mean_tensile_surface_stress_averaged_over_directions_N_per_m": 2.0, "outer_atoms_move_out_from_slab_middle_A": [{"Th": -0.03, "Tl": {"least": 0.18, "greatest": 0.39}}, {"Tl": 0.06}]}, "structure": {"cell": {"a": 10.375, "b": 8.388, "c": 10.474}, "sites": [["Th", "4c", 0, 0.1216, 0.25], ["Th", "8e", 0.2924, 0, 0], ["Tl", "4c", 0, 0.5089, 0.25], ["Tl", "8f", 0, 0.1976, 0.5448], ["Tl", "8g", 0.2148, 0.7844, 0.25]], "relaxed_in": "r²SCAN", "starting_structure": "a calculated one from the Materials Project", "slab": {"atoms": 16, "thickness_A": 10.5, "surface_cell": {"a": 6.67, "b": 6.67, "gamma": 102.1}}}, "ground_state": {"method": "r²SCAN", "program": "dft", "energy_above_hull_meV_per_atom": 0, "magnetic_order": "none"}, "run_times": {"this_property": ["The learned potential PET-OMat, first guess at the structure, which DFT may not use (16 atoms): 11 s on 4 vCPUs (AMD EPYC).", "The learned potential PET-OMat, screening and relaxations of candidate slabs, 3 runs (at most 112 atoms): from 49 s (1 face) to 5.7 min (13 faces) on 16 vCPUs, summing to 7.5 min.", "r²SCAN relaxation in a fixed cell, 6 runs (cell with vacuum): from 46 s (32 atoms, 18 k-points, 5 steps) to 3.1 min (32 atoms, 24 k-points, 11 steps) on 16 vCPUs, summing to 9.2 min.", "r²SCAN single point, 9 runs: from 38 s (16 atoms, 567 k-points) to 2.8 min (32 atoms, 54 k-points, cell with vacuum) on 16 vCPUs, summing to 14 min.", "Together these used 8.3 vCPU-hours.", "These runs were for 6 cuts of its faces together."]}}